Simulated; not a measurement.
{"formula": "Ni2FeO4", "space_group": "Fd-3m", "property": "surface energy and work function", "of": {"face": "(1 1 1)", "terminations": ["2 O (out of 3 O), with Fe at 0.63 Å beneath it as cut", "O (out of 3 O), with O at 0.08 Å beneath it as cut"]}, "method": {"name": "r²SCAN on a slab", "program": "dft", "known_error": "In our r²SCAN tests on four faces of Fe and Ni, work functions were 0.25 to 1.0 eV too low, and Fe's mean surface energy matched measurement; other magnets' are untested."}, "notes": ["The slab was started in the crystal's magnetic order, and no other was tried at the face.", "The surface stress is rough: in our test on one face of a metal, it went from 0.8 to 1.9 N/m with the mesh and the thickness.", "The moments are sizes, for each element's outermost atoms, however deep those lie. Each is within a sphere whose radius is about 0.4 of its atom's shortest bond, so a change in that bond at the face changes the value by that alone.", "The cut shares one plane's atoms unevenly between the two sides, and a face that ends in a whole plane can have very different values.", "The cut breaks 17.2 Ni–O (1.98 Å) and 6.9 Fe–O (1.90 Å) bonds per nm², for the two new faces together.", "The slab's two sides differ, so its energy and stress are their means, and any pair of numbers is in the order of the terminations.", "In r²SCAN+U (U = 2.4 eV on Ni and 2.5 eV on Fe) the crystal is a metal. Here it's relaxed and cut without the U, which our slabs keep only for closed shells, or for magnets with a clear gap. The slab's d or f electrons may still have settled in other orbitals than the crystal's, which isn't checked directly.", "The slab's atoms weren't shaken in DFT, so any distortion that orders the orbitals at the face may have been missed. In our tests with a U on six faces whose ions have a choice of orbitals, shaking lowered two surface energies, by 12 and 23%.", "The slab is bare and stoichiometric. A learned potential (PET-OMat) chose its cut and starting positions, from which r²SCAN relaxed it, with its middle held. A reconstruction may have been missed, and no other thickness was tried.", "The remaining notes are on the crystal's structure and ground state.", "Without a U, r²SCAN can turn an insulating oxide or halide with moments into a metal.", "r²SCAN can give a metal moments that are too large, or that the real one lacks, and can choose the wrong order."], "caution": "Some of these results are doubtful; see the notes after them.", "values": {"mean_surface_energy_J_per_m2": 1.94, "work_function_eV": [5.59, 6.62], "mean_tensile_surface_stress_averaged_over_directions_N_per_m": 2.8, "outer_atoms_move_out_from_slab_middle_A": [{"O": -0.37}, {"O": -0.04}], "moment_within_spheres_of_topmost_atoms_μB": [{"Fe": 3.54, "Ni": 1.46}, {"Fe": 3.52, "Ni": 1.61}], "their_moment_within_spheres_in_the_crystal_μB": [{"Fe": 3.55, "Ni": 1.17}, {"Fe": 3.55, "Ni": 1.17}]}, "structure": {"origin_choice": 2, "cell": {"a": 8.192}, "sites": [["Ni", "16c", 0, 0, 0], ["Fe", "8b", 0.375, 0.375, 0.375], ["O", "32e", 0.2414, 0.2414, 0.2414]], "relaxed_in": "r²SCAN", "starting_structure": "a calculated one from the Materials Project", "slab": {"atoms": 42, "thickness_A": 14.2, "surface_cell": {"a": 5.79, "b": 5.79, "gamma": 120.0}}}, "ground_state": {"method": "r²SCAN", "program": "dft", "energy_above_hull_meV_per_atom": 0, "magnetic_order": "ferrimagnetic"}, "notes_on_the_results": {"notes": ["Relaxing forms new Fe–O bonds of 1.89 Å in place of severed ones.", "It moves O atoms by up to 1.6 Å, so the values are of a face that has rearranged, and may no longer end as it was cut.", "Another cut of this face gives 1.84 J/m², as the mean of its two sides.", "Another cut of this face gives 1.76 J/m²."]}, "run_times": {"this_property": ["The learned potential PET-OMat, first guess at the structure, which DFT may not use (14 atoms): 8 s on 4 vCPUs (AMD EPYC).", "The learned potential PET-OMat, screening and relaxations of candidate slabs, 4 runs: from 88 s (at most 96 atoms, 1 face) to 3.6 min (at most 128 atoms, 2 faces) on 16 vCPUs, summing to 10 min.", "r²SCAN relaxation in a fixed cell, 6 runs (spin-polarised, cell with vacuum): from 68 s (42 atoms, 49 k-points, 7 steps) to 6.0 min (84 atoms, 28 k-points, 7 steps) on 16 vCPUs, summing to 23 min.", "r²SCAN single point, 11 runs (spin-polarised): from 48 s (14 atoms, 1,400 k-points) to 5.5 min (84 atoms, 60 k-points, cell with vacuum) on 16 vCPUs (AMD EPYC), summing to 31 min.", "Together these used 17 vCPU-hours.", "These runs were for 6 cuts of its faces together."]}}